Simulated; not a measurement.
{"property": "formation energy and charge levels of a defect in a 2D semiconductor or insulator", "host": "monolayer SnSe₂ (1T)", "formula": "SnSe2", "defect": "Sb on a site of Sn beside a vacancy on a site of Se", "symbol": "Sb_Sn–v_Se", "series": ["Atoms on a site of Sn, beside a vacancy on a site of Se, in monolayer SnSe₂, with what is put in changing", "Monolayers with Sb on the site of a cation beside a vacancy on the site of an anion, with the host changing"], "method": "Plane-wave PAW DFT in our DFT code, on a free-standing monolayer that repeats only in its plane, with no symmetry and no vibrations. r²SCAN+rVV10 made 65 rough relaxations in a cell of 36 sites at one k-point, from different sites, remade bonds, random moves and net spins, and from the lowest neutral shapes among 120 relaxations in a learned potential. The search had no starts from the learned potential PET-MAD. In 3,051 other cases its starts gave a neutral form over 0.1 eV (4% of a typical gap) below the other first starts' in 1.0%, and such a form of another defect in 2.4%. That test covered only neutral states. r²SCAN+rVV10 relaxed the lowest few at each charge in the main cell of 108 sites at Γ, and HSE06, which has no dispersion here, relaxed the lowest few of those, and each charge's shape at the next. r²SCAN+rVV10 also tried HSE06's lowest. rev-vdW-DF2 relaxed only r²SCAN+rVV10's lowest, or failing that HSE06's. Each of these three functionals has its own lattice, which is held. Forces were brought under 0.025 eV/Å. The charges from −2 to +2 were tried. The screened hybrid is a single point on HSE06's structure. It is r²SCAN with a share of exact exchange that follows the sheet's calculated screening, from 10% at short range to 100% at long range. Spin–orbit coupling is only in the values that name it, which are single points with any moment along the normal. Each listed charge's lowest state in the main cell was tested by our DFT code's search for lower electronic states. A charged cell is corrected to a lone defect by our own form of the dielectric-slab correction (after Komsa and others, Phys. Rev. X 4, 031044), with r²SCAN+rVV10's static polarisabilities and the far atoms' potentials.", "lab_check_and_known_error": "This kind missed its lab check for levels, sites and ionisation energies, and passed it for the type of doping. The levels were measured by tunnelling in Mo and W dichalcogenides on substrates, while these sheets are free, and are themselves uncertain by 0.1 to 0.35 eV. With spin–orbit shifts added, HSE06's one-electron levels missed 21 measured depths by 0.30 eV on average (14% of the gap, against a mark of 10%), mostly by being shallower, and ordered 87% of clearly different pairs rightly. Its charge transition levels missed 12 by 0.29 eV (15%), the screened hybrid's by 0.27 (14%), and both ordered only 55% rightly. HSE06 had the measured type of doping in 24 of 26 cases, and the site, shape or spin in 10 of 14, some of them measured on thicker crystals, and two hosts' ionisation energies missed by 3% on average. Before doubtful measurements were set aside those were 25 of 29, 10 of 15 and, for three hosts, 6%. No formation energy was checked against a measurement. In r²SCAN+rVV10, and mostly in Mo and W dichalcogenides, a cell about twice as large moved formation energies and levels by 0.02 eV on average (under 1% of the mean energy or gap), though a shallow carrier's can move by 0.2. In that functional VASP repeated 49 formation energies to 0.02 eV on average (0.7% of their mean size), and 99 levels to under 0.01 eV (0.3% of the gap). In 59 cases from across this kind, a search with three times the starts found an HSE06 state that was over 0.1 eV lower (4% of a typical gap) at 10 of 195 charges, by up to 0.85 eV, though at none in a Mo or W dichalcogenide.", "definitions": "A defect counts as named while its guests stay near their sites and no other atom leaves its own by most of a bond. Other defects of the same atoms, such as swaps, weren't searched in full. Charge transition levels are thermodynamic, between the lowest shapes and spins found at each charge, and include the weakly screened energy of charging a sheet in vacuum. Of the band gaps, only the screened hybrid's and G₀W₀'s have that energy too, so a level just beyond another method's edge (a negative depth) can be inside a free sheet's gap. The screened hybrid's depths can be a few tenths of an eV too large, as its gap is mostly wider than G₀W₀'s and lacks spin–orbit coupling. A substrate or a dielectric would narrow the gap, and make donors and acceptors shallower. A carrier spreads over the cell if its mean weight on the outer half of the atoms is over 60% of that on all. A charge that is only such a carrier isn't counted, and a method that doesn't hold a charge has no value for its levels. A defect that is positive at mid-gap acts as a donor, and one that is negative as an acceptor, while a neutral one may still be a deep trap. There two charges are given where a level lies within 0.1 eV, and a neutral defect's spread carrier counts as given up. The screening length is 2π times the in-plane polarisability. One-electron levels are Kohn–Sham eigenvalues above that method's valence band, aligned by the far atoms with no charge correction. They're among the ten bands on either side of the last filled one, less those that spread over the cell. Without spin or spin–orbit coupling each holds two electrons. HSE06's solid reservoirs have r²SCAN+rVV10's cells, which are scaled to its own minimum unless they hold layers, chains or molecules. In a limit that is rich in one of the host's elements, the monolayer sets the other's, and no further compound is considered. A method in which the monolayer is unstable against its elements has no such limits. Heights count from the bent sheet, and nearest atoms are in Å from the defect's middle, with z along the normal. Moments are Hirshfeld's. A small v is a vacancy.", "notes": ["At the charge -2, r²SCAN+rVV10 didn't hold a further electron at the defect.", "In the screened hybrid the charge +2 isn't listed as stable, since it's the lowest only at Fermi levels where the perfect sheet itself traps carriers, or within 0.05 eV of those."], "host_values": {"lattice_constants_Å": {"HSE06": [3.823], "r²SCAN+rVV10": [3.815], "rev-vdW-DF2": [3.848]}, "bonds_in_HSE06_Å": {"Sn–Se": [2.7]}, "band_gap_eV": {"HSE06": 1.52, "screened hybrid": 2.36, "r²SCAN+rVV10": 1.1, "rev-vdW-DF2": 0.71, "r²SCAN+rVV10 with spin–orbit coupling": 1.08, "G₀W₀ from r²SCAN, on HSE06's structure": 2.19}, "valence_band_from_the_vacuum_eV": {"HSE06": -6.58, "screened hybrid": -7.05, "r²SCAN+rVV10": -6.34, "rev-vdW-DF2": -6.17, "r²SCAN+rVV10 with spin–orbit coupling": -6.29}, "static_screening_length_in_r²SCAN+rVV10_Å": 57.8, "carriers_trapped_by_the_perfect_sheet": {"about": "In the same cells and methods, the sheet with no defect was searched for a pair of holes or of electrons that traps itself, from joined atoms and broken bonds, and in HSE06 for a single carrier, from a few distortions. A positive depth means that they are lower trapped than in the band, and a negative one that the state is metastable. No barrier to trapping was calculated, and none of this was checked against a measurement.", "states": [{"carriers": "two holes", "structure_in_HSE06": "Of the host's atoms, these have drawn together: Se–Se from 3.82 to 2.39 Å. Of the host's atoms, these have drawn apart: Se–Sn from 2.70 to 3.85 Å (×2). The sheet bends by 0.2 Å across the cell.", "transition": "(+2/0)", "above_the_valence_band_eV": {"HSE06": -0.08, "screened hybrid": 0.24, "r²SCAN+rVV10": -0.44}}]}, "formation_energy_eV_per_formula_unit": {"HSE06": -1.22, "r²SCAN+rVV10": -1.11, "rev-vdW-DF2": -0.81}}, "formation_energy_when_neutral_eV": {"caution": "Some of these results are doubtful; see the notes after them.", "from solid Sb (R-3m), α-Sn and solid Se (P3_121)": {"HSE06": 1.71, "r²SCAN+rVV10": 1.83, "rev-vdW-DF2": 1.16}, "on the two limits": "They are lower bounds, since a guest's own compounds with the host's elements may form first, which can raise them by several eV.", "Sn-rich, with Sb from solid Sb (R-3m)": {"HSE06": 1.1, "r²SCAN+rVV10": 1.27, "rev-vdW-DF2": 0.75}, "Se-rich, with Sb from solid Sb (R-3m)": {"HSE06": 0.49, "r²SCAN+rVV10": 0.71, "rev-vdW-DF2": 0.35}, "notes_on_the_results": {"caution": ["A carrier spreads over the cell, so this value depends on the cell's size. In r²SCAN+rVV10 it moves by +0.25 eV from Γ to the zone's boundary."]}}, "energy_to_part_it_into_its_two_neutral_defects_eV": {"HSE06": 0.64, "r²SCAN+rVV10": 0.68, "rev-vdW-DF2": 0.56}, "charge_with_the_Fermi_level_at_mid_gap": {"HSE06": "+1", "screened hybrid": "+1", "r²SCAN+rVV10": "+1", "rev-vdW-DF2": "+1"}, "charges_stable_within_the_gap": {"HSE06": [1, 0], "screened hybrid": [1, 0, -1]}, "charge_transition_levels": [{"transition": "(+2/+1)", "from_the_vacuum_eV": {"HSE06": -6.91, "screened hybrid": -6.96, "r²SCAN+rVV10": -6.9, "rev-vdW-DF2": -6.92, "r²SCAN+rVV10 with spin–orbit coupling": -6.88}, "above_the_valence_band_eV": {"HSE06": -0.33, "screened hybrid": 0.09, "r²SCAN+rVV10": -0.56, "rev-vdW-DF2": -0.74, "r²SCAN+rVV10 with spin–orbit coupling": -0.59}, "below_the_conduction_band_eV": {"HSE06": 1.85, "screened hybrid": 2.27, "r²SCAN+rVV10": 1.67, "rev-vdW-DF2": 1.46, "r²SCAN+rVV10 with spin–orbit coupling": 1.66}, "notes_on_the_results": {"caution": ["In HSE06 and the screened hybrid the perfect sheet's own level for trapped holes is deeper than this one or within 0.2 eV of it, so in this step the defect holds them little better, if at all."]}}, {"transition": "(+1/0)", "caution": "Some of these results are doubtful; see the notes after them.", "from_the_vacuum_eV": {"HSE06": -5.39, "screened hybrid": -5.41, "r²SCAN+rVV10": -5.54, "rev-vdW-DF2": -5.76, "r²SCAN+rVV10 with spin–orbit coupling": -5.53}, "above_the_valence_band_eV": {"HSE06": 1.19, "screened hybrid": 1.64, "r²SCAN+rVV10": 0.79, "rev-vdW-DF2": 0.42, "r²SCAN+rVV10 with spin–orbit coupling": 0.76}, "below_the_conduction_band_eV": {"HSE06": 0.33, "screened hybrid": 0.72, "r²SCAN+rVV10": 0.31, "rev-vdW-DF2": 0.3, "r²SCAN+rVV10 with spin–orbit coupling": 0.31}, "notes_on_the_results": {"caution": ["A carrier spreads over the cell, so this is a shallow, band-like level whose depth is mostly set by the cell's size, above all in the screened hybrid. In r²SCAN+rVV10 it moves by +0.18 eV from Γ to the zone's boundary."]}}, {"transition": "(0/-1)", "caution": "Some of these results are doubtful; see the notes after them.", "from_the_vacuum_eV": {"HSE06": -5.04, "screened hybrid": -5.13, "r²SCAN+rVV10": -5.0, "r²SCAN+rVV10 with spin–orbit coupling": -5.0}, "above_the_valence_band_eV": {"HSE06": 1.54, "screened hybrid": 1.92, "r²SCAN+rVV10": 1.33, "r²SCAN+rVV10 with spin–orbit coupling": 1.3}, "below_the_conduction_band_eV": {"HSE06": -0.02, "screened hybrid": 0.44, "r²SCAN+rVV10": -0.23, "r²SCAN+rVV10 with spin–orbit coupling": -0.22}, "notes_on_the_results": {"caution": ["A carrier spreads over the cell at one of the two charges, so this value depends on the cell's size. In r²SCAN+rVV10 it moves by -0.09 eV from Γ to the zone's boundary."]}}], "agreement_of_the_methods": "HSE06, r²SCAN+rVV10 and rev-vdW-DF2 agree on the sign of the formation energy from the elements, and span 0.67 eV, or 37% of the largest. HSE06, screened hybrid, r²SCAN+rVV10 and rev-vdW-DF2 agree on its charge at mid-gap. From the vacuum, the 4 functionals' (+2/+1) levels span 0.06 eV, or 4% of HSE06's gap. From the vacuum, the 4 functionals' (+1/0) levels span 0.37 eV, or 24% of HSE06's gap. From the vacuum, the 3 functionals' (0/-1) levels span 0.13 eV, or 9% of HSE06's gap.", "states": [{"charge": 2, "method": "HSE06", "net_spin_μB": 1, "structure": "One Sb lies 0.05 Å along the normal and 0.13 Å sideways from a site of Sn, with 5 Se at 2.55, 2.71 (×2) and 2.78 (×2) Å. A site of Se is empty, and around it Sn–Sn is 4.33 Å, against 3.82 Å in the perfect sheet. The two sites are 2.71 Å apart. The sheet bends by 0.2 Å across the cell.", "largest_moments_μB": ["Se 0.19", "Se 0.19", "Sb 0.18", "Se 0.16", "Se 0.16"], "Bader_charges_e": ["Sb +1.10"], "one_electron_levels_in_the_gap_eV": {"HSE06": ["0.08: up, filled, 80% on Se, 14% on Sb, 6% on Sn", "0.88: down, empty, 74% on Se, 17% on Sb, 9% on Sn"], "r²SCAN+rVV10 with spin–orbit coupling": ["0.00: filled", "0.41: empty"]}, "charge_correction_eV": 2.19, "nearest_atoms": ["Sb 0.00 -1.17 0.04", "Se 0.00 -3.20 -1.51", "Se 1.92 0.05 -1.57", "Se -1.95 -2.16 1.63", "Se 1.95 -2.16 1.63", "Se -1.92 0.05 -1.58", "Sn 2.17 2.39 -0.35", "Sn -2.17 2.39 -0.35", "Se 1.90 4.38 1.39", "Se -1.90 4.38 1.39", "Se 3.75 1.23 1.46", "Se -3.75 1.23 1.45", "Sn -1.96 -4.41 0.08", "Sn 1.96 -4.41 0.08", "Se 0.00 3.28 -1.64", "Sn 3.87 -1.05 0.03", "Sn -3.87 -1.05 0.02"]}, {"charge": 1, "method": "HSE06", "net_spin_μB": 0, "structure": "One Sb lies 0.35 Å along the normal from a site of Sn, with 5 Se at 2.60, 2.75 (×2) and 2.96 (×2) Å. A site of Se is empty, and around it Sn–Sn is 4.35 Å, against 3.82 Å in the perfect sheet. The two sites are 2.71 Å apart. The sheet bends by 0.3 Å across the cell.", "Bader_charges_e": ["Sb +1.03"], "one_electron_levels_in_the_gap_eV": {"HSE06": ["0.13: filled, 81% on Se, 12% on Sb, 7% on Sn"], "r²SCAN+rVV10 with spin–orbit coupling": ["0.08 (×2): filled"]}, "charge_correction_eV": 0.55, "nearest_atoms": ["Sb 0.00 -1.10 0.37", "Se 0.00 -3.11 -1.28", "Se 1.96 -0.04 -1.57", "Se -1.96 -0.04 -1.58", "Se 2.06 -2.27 1.76", "Se -2.06 -2.27 1.76", "Sn 2.17 2.28 -0.44", "Sn -2.18 2.28 -0.44", "Se -1.89 4.26 1.31", "Se 1.89 4.26 1.31", "Se 3.77 1.19 1.45", "Se -3.77 1.19 1.44", "Sn 3.84 -1.11 0.04", "Sn -3.84 -1.11 0.04", "Sn 1.95 -4.43 0.19", "Sn -1.95 -4.43 0.19", "Se 0.00 3.21 -1.74"]}, {"charge": 0, "method": "HSE06", "net_spin_μB": 1, "structure": "One Sb lies 0.34 Å along the normal from a site of Sn, with 5 Se at 2.60, 2.75 (×2) and 2.94 (×2) Å. A site of Se is empty, and around it Sn–Sn is 4.34 Å, against 3.82 Å in the perfect sheet. The two sites are 2.71 Å apart. The sheet bends by 0.3 Å across the cell.", "Bader_charges_e": ["Sb +1.04"], "electrons_spread_over_the_cell": 1, "one_electron_levels_in_the_gap_eV": {"HSE06": ["0.13: up, filled, 81% on Se, 13% on Sb, 6% on Sn", "0.14: down, filled, 81% on Se, 13% on Sb, 6% on Sn"], "r²SCAN+rVV10 with spin–orbit coupling": ["0.09 (×2): filled"]}, "nearest_atoms": ["Sb 0.00 -1.10 0.37", "Se 0.00 -3.12 -1.26", "Se -1.94 -0.06 -1.58", "Se 1.95 -0.06 -1.58", "Se 2.06 -2.27 1.77", "Se -2.06 -2.27 1.77", "Sn 2.17 2.27 -0.44", "Sn -2.17 2.27 -0.44", "Se 1.90 4.26 1.31", "Se -1.90 4.27 1.31", "Se 3.76 1.19 1.45", "Se -3.76 1.19 1.45", "Sn 3.84 -1.12 0.04", "Sn -3.84 -1.12 0.04", "Sn 1.95 -4.43 0.21", "Sn -1.95 -4.43 0.21", "Se 0.00 3.19 -1.75"], "next_states_found": [{"higher_by_eV": {"HSE06": 0.05}, "net_spin_μB": 1, "structure": "One Sb lies 0.20 Å along the normal and 0.08 Å sideways from a site of Sn, with 5 Se at 2.61, 2.77, 2.83, 2.85 and 2.94 Å. A site of Se is empty, and around it Sn–Sn is 4.20 Å, against 3.82 Å in the perfect sheet. The two sites are 2.71 Å apart. The sheet bends by 0.2 Å across the cell."}]}, {"charge": -1, "method": "HSE06", "net_spin_μB": 0, "structure": "One Sb lies 0.17 Å sideways from a site of Sn, with 5 Se at 2.63, 2.69, 2.79, 2.93 and 3.00 Å. A site of Se is empty, and around it Sn–Sn is 4.03 Å, against 3.82 Å in the perfect sheet. The two sites are 2.70 Å apart. The sheet bends by 0.2 Å across the cell.", "Bader_charges_e": ["Sb +1.03"], "one_electron_levels_in_the_gap_eV": {"HSE06": ["0.34: filled, 79% on Se, 13% on Sb, 8% on Sn", "0.72: filled, 71% on Se, 27% on Sn"], "r²SCAN+rVV10 with spin–orbit coupling": ["0.26 (×2): filled", "0.70 (×2): filled"]}, "charge_correction_eV": 0.54, "nearest_atoms": ["Sb -0.08 -1.06 -0.01", "Sn -1.74 2.04 0.25", "Se 0.06 -3.26 -1.46", "Se -2.03 -0.21 -1.66", "Se -1.95 -2.31 1.65", "Se 2.15 -2.27 1.60", "Se 2.03 -0.01 -1.76", "Sn 2.20 2.31 -0.56", "Se 3.77 1.16 1.32", "Sn -3.80 -1.15 0.05", "Se 2.03 4.25 1.35", "Sn 3.84 -1.14 -0.10", "Sn 2.00 -4.41 0.07", "Sn -1.89 -4.45 0.08", "Se -1.76 4.56 1.68", "Se 0.13 3.34 -1.73", "Se -3.93 0.93 1.74"]}], "lowest_neutral_shapes_of_the_search": [{"method": "r²SCAN+rVV10, roughly, in the small cell", "above_the_lowest_eV": 0.0, "net_spin_μB": 1, "structure": "One Sb lies 0.18 Å along the normal and 0.11 Å sideways from a site of Sn, with 5 Se at 2.64, 2.80, 2.83, 2.86 and 2.89 Å. A site of Se is empty, and around it Sn–Sn is 4.06 Å, against 3.82 Å in the perfect sheet. The two sites are 2.71 Å apart."}, {"method": "r²SCAN+rVV10, roughly, in the small cell", "above_the_lowest_eV": 1.56, "net_spin_μB": 1, "structure": "One Se lies 0.90 Å inwards and 0.64 Å sideways from a site of Se, with 1 Sb at 2.68 Å and 2 Sn at 2.73 and 2.80 Å. One Sb lies 1.79 Å along the normal and 0.44 Å sideways from a site of Sn, with 4 Se at 2.61, 2.69 (×2) and 2.86 Å. From it, that site's other neighbours are 1 Se at 4.29 Å. A site of Se is empty, and around it Sn–Sn is 4.20 Å, against 3.82 Å in the perfect sheet. The sheet bends by 0.2 Å across the cell."}, {"method": "r²SCAN+rVV10, roughly, in the small cell", "above_the_lowest_eV": 1.58, "net_spin_μB": 1, "structure": "One Sb lies 1.57 Å along the normal and 0.58 Å sideways from a site of Sn, with 3 Se at 2.60 and 2.66 (×2) Å and 1 Sn at 3.26 Å. From it, that site's other neighbours are 2 Se at 4.16 and 4.36 Å. A site of Se is empty, and around it Sn–Sn is 3.62 Å, against 3.82 Å in the perfect sheet. The two sites are 2.72 Å apart. Of the host's atoms, these have drawn apart: Se–Sn from 2.71 to 3.69 Å."}], "run_times": ["r²SCAN+rVV10 single point in our DFT code (36 atoms): 18 s on 4 vCPUs (AMD EPYC).", "r²SCAN+rVV10 rough relaxations of the search, up to eight in turn, in our DFT code, 14 runs (35 atoms): 47 to 1,145 s each on 4 vCPUs (AMD EPYC 9755).", "relaxations with a learned potential, and not DFT (35 atoms): 3 s on one shared H100.", "r²SCAN+rVV10 single point in our DFT code, 6 runs (107 to 108 atoms): 45 to 213 s each on 16 vCPUs (AMD EPYC, AMD EPYC 9755).", "r²SCAN+rVV10 relaxation in our DFT code, 8 runs (107 atoms): 197 to 1,030 s each on 16 vCPUs (AMD EPYC 9755, Intel Xeon 6975P-C).", "HSE06 single point in our DFT code (108 atoms): 14 s on one H200.", "HSE06 relaxation in our DFT code, 9 runs (107 atoms): 17 to 44 s each on one H100.", "HSE06 search for a lower electronic state in our DFT code, 4 runs (107 atoms): 33 to 53 s each on one H100.", "r²SCAN+rVV10 search for a lower electronic state in our DFT code, 4 runs (107 atoms): 269 to 406 s each on 16 vCPUs (AMD EPYC 9755).", "screened hybrid single point in our DFT code (108 atoms): 36 s on one H200.", "screened hybrid single point with a search for a lower electronic state in our DFT code, 4 runs (107 atoms): 52 to 125 s each on one H100.", "rev-vdW-DF2 single point in our DFT code (108 atoms): 47 s on 16 vCPUs (AMD EPYC).", "rev-vdW-DF2 relaxation with a search for a lower electronic state in our DFT code, 4 runs (107 atoms): 160 to 468 s each on 16 vCPUs (AMD EPYC 9755, Intel Xeon Platinum 8488C).", "r²SCAN+rVV10 spin–orbit single point in our DFT code (108 atoms): 14 s on one H200.", "r²SCAN+rVV10 spin–orbit single point with a search for a lower electronic state in our DFT code, 4 runs (107 atoms): 13 to 37 s each on one H100."]}